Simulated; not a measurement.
{"formula": "LiPuN2", "space_group": "I4_1/amd", "property": "band gap", "method": {"name": "HSE06, without phonons or spin–orbit coupling", "program": "dft", "known_error": "We have no test on such magnets, and in our tests on four magnetic dioxides of actinides HSE06 missed the measured gap by 0.3 eV on average."}, "notes": ["HSE06's band edges were sought on its k-mesh, at points where the ground state's bands lie at or near their edges, and where its own levels pointed to a narrower gap. So a place that symmetry doesn't fix is usually taken from those bands, and is only rough.", "HSE06 with spin–orbit coupling isn't set up here for magnets.", "Spin–orbit coupling, which is left out, splits a partly filled f shell, and may change this gap markedly.", "Coordinates of k are in the reciprocal axes of the conventional cell.", "The remaining notes are on the crystal's structure and ground state.", "A partly filled 5f shell has several states in r²SCAN, and a calculation can end in one that is up to 0.1 eV per atom above the lowest, with another gap and another ranking of the magnetic orders. In our tests, r²SCAN's volumes for metals with moments on plutonium ran from 6% too small to 10% too large.", "The ground state's moments on plutonium are the spins alone, without the orbital moments that spin–orbit coupling brings. The real moments on plutonium, and their order, may be quite different, and in many such metals they vanish.", "DFT can miss strong correlation in the 5f bands of plutonium, so the real states at the Fermi level may be quite different.", "r²SCAN can give a metal moments that are too large, or that the real one lacks, and can choose the wrong order."], "structure": {"origin_choice": 2, "cell": {"a": 4.309, "c": 11.138}, "sites": [["Li", "4a", 0, 0.75, 0.125], ["Pu", "4b", 0, 0.25, 0.375], ["N", "8e", 0, 0.25, 0.1659]], "relaxed_in": "r²SCAN", "starting_structure": "a calculated one, made by putting other elements into a structure from the Materials Project or the Crystallography Open Database and relaxing it with the learned potential PET-OMat"}, "values": {"band_gap_eV": 0.26, "gap_type": "direct", "valence_top_at": "near k = (0.42, 0.42, 0)", "conduction_bottom_at": "near k = (0.42, 0.42, 0)", "least_direct_gap_eV": 0.26, "band_gap_with_spin_orbit_eV": null}, "ground_state": {"method": "r²SCAN", "program": "dft", "energy_above_hull_meV_per_atom": 0, "band_gap_eV": 0.0, "band_gap_with_spin_orbit_eV": 0.0, "magnetic_order": "ferromagnetic"}, "notes_on_the_results": {"notes": ["Both edges belong to the majority spin.", "The remaining notes are on the crystal's structure and ground state.", "Spin–orbit coupling takes the ground state's density of states at the Fermi level from 0.30 to 0.06 per eV per atom."]}, "run_times": {"this_property": ["HSE06 single point with band energies, 3 runs (8 atoms, 147 k-points, spin-polarised): from 4.2 min (bands at 6 k-points) to 7.3 min (bands at 14 k-points) on 16 vCPUs (Intel Xeon), summing to 16 min.", "PBEsol+U single point, 2 runs (8 atoms, 32 k-points, spin-polarised): 6 to 8 s each on 4 vCPUs (Intel Xeon).", "PBEsol+U search for the lowest filling of the orbitals (8 atoms, 32 k-points, spin-polarised, light settings): 5.0 min on 4 vCPUs (Intel Xeon).", "HSE06 single point (8 atoms, 147 k-points, spin-polarised): 1.7 min on 16 vCPUs (Intel Xeon).", "Together these used 5.1 vCPU-hours."]}}